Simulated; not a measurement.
{"formula": "C10H5F5Fe", "space_group": "P2_1/m", "property": "electric field gradients and quadrupole couplings", "method": {"name": "r²SCAN+rVV10", "program": "dft", "known_error": "In our tests on 74 crystals, 83 quadrupole couplings of various elements lay typically 10% from the measured ones, and within 25% four times in five, though small ones can be far off."}, "notes": ["The gradients are for atoms at rest. Vzz is the tensor's principal value of largest size. A coupling is the size of eQVzz/h, for the isotope's tabulated quadrupole moment Q (Stone, IAEA, INDC(NDS)-0833, 2021). A site's number counts its element's sites in the structure's order.", "Our tests had no ²H. Where water or a CH₃, NH₃ or NH₄ group turns, a measured coupling is an average, and can be far smaller.", "The remaining notes are on the crystal's structure and ground state.", "In a crystal of molecules, the gap in r²SCAN+rVV10 was typically 35 to 45% narrower than by G₀W₀ in our tests."], "values": {"sites": {"Fe": {"Vzz_1e21_V_per_m2": 15.9, "asymmetry": 0.01}, "C1": {"Vzz_1e21_V_per_m2": 4.27, "asymmetry": 0.04}, "C2": {"Vzz_1e21_V_per_m2": 2.14, "asymmetry": 0.29}, "C3": {"Vzz_1e21_V_per_m2": 2.16, "asymmetry": 0.25}, "C4": {"Vzz_1e21_V_per_m2": 4.21, "asymmetry": 0.06}, "C5": {"Vzz_1e21_V_per_m2": 2.16, "asymmetry": 0.28}, "C6": {"Vzz_1e21_V_per_m2": 4.23, "asymmetry": 0.09}, "H1": {"Vzz_1e21_V_per_m2": 2.95, "asymmetry": 0.05, "Vzz_axis": "towards a neighbouring C", "isotope": "2H", "quadrupole_coupling_size_MHz": 0.204, "highest_NQR_line_MHz": 0.156}, "H2": {"Vzz_1e21_V_per_m2": 2.97, "asymmetry": 0.05, "Vzz_axis": "towards a neighbouring C", "isotope": "2H", "quadrupole_coupling_size_MHz": 0.205, "highest_NQR_line_MHz": 0.156}, "H3": {"Vzz_1e21_V_per_m2": 2.98, "asymmetry": 0.05, "Vzz_axis": "towards a neighbouring C", "isotope": "2H", "quadrupole_coupling_size_MHz": 0.206, "highest_NQR_line_MHz": 0.157}, "F1": {"Vzz_1e21_V_per_m2": 29.0, "asymmetry": 0.04}, "F2": {"Vzz_1e21_V_per_m2": 29.1, "asymmetry": 0.06}, "F3": {"Vzz_1e21_V_per_m2": 28.9, "asymmetry": 0.04}}}, "structure": {"cell": {"a": 6.564, "b": 9.902, "c": 7.163, "beta": 112.49}, "sites": [["Fe", "2e", 0.0109, 0.25, 0.272], ["C", "2e", 0.1744, 0.25, 0.0883], ["C", "2e", 0.6844, 0.25, 0.0889], ["C", "4f", 0.1768, 0.6779, 0.5788], ["C", "4f", 0.2276, 0.1335, 0.2149], ["C", "4f", 0.2628, 0.6334, 0.784], ["C", "4f", 0.314, 0.1783, 0.4193], ["H", "2e", 0.622, 0.25, 0.9258], ["H", "4f", 0.1174, 0.6142, 0.4466], ["H", "4f", 0.279, 0.5298, 0.834], ["F", "2e", 0.1032, 0.25, 0.8869], ["F", "4f", 0.2116, 0.0054, 0.1533], ["F", "4f", 0.3944, 0.1011, 0.5838]], "relaxed_in": "r²SCAN+rVV10", "starting_structure": "a measured one from the Crystallography Open Database"}, "ground_state": {"method": "r²SCAN+rVV10", "program": "dft", "energy_above_hull_meV_per_atom": 483, "magnetic_order": "none"}, "notes_on_the_results": {"notes": ["The remaining notes are on the crystal's structure and ground state.", "Its volume ends 5% smaller than in the measured structure from which it began. The calculation leaves out thermal and zero-point expansion."]}, "run_times": {"this_property": ["r²SCAN+rVV10 single point with electric field gradients (42 atoms, 90 k-points): 18 s on 16 vCPUs (AMD EPYC)."]}}